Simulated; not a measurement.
{"formula": "ZnBe2S3", "space_group": "Fdd2", "property": "point defect", "of": {"defect": "interstitial Be"}, "method": {"name": "HSE06 supercell at one k-point, with the atoms held where r²SCAN left them after a search in PBEsol, and corrected for its size", "program": "VASP 6.6.1, with our DFT code for the band gap and the permittivities, and pydefect 0.10.1 for the correction"}, "notes": ["Charges from +2 to −4 were calculated, in a supercell of 72 atoms whose images lie 10.0 Å apart. There, at one mean-value k-point, away from Γ, VASP relaxed 15 defect structures with PBEsol, and then, with r²SCAN, the best at each charge that the defect held. A relaxation stops, often at its first step in the second functional, once it is predicted to gain under 4 meV more in the first or 8 meV in the second, and that gain is counted. One that runs out of steps may have up to 50 meV left. The size correction (after Kumagai and Oba) uses a static permittivity of 7.7 to 7.8 by axis.", "Each charge's spin was chosen at a k-point that splits degenerate levels, and in PBEsol unless another came close there, so a higher one may be the true one. Only its likeliest places were calculated, so a lower one may have been missed. Only the nearest neighbours are listed, so longer bonds may be left out.", "The remaining notes are on the crystal's structure and ground state.", "The gap in r²SCAN is typically 20 to 30% too narrow, by our tests."], "caution": "Some of these results are doubtful; see the notes after them.", "structure": {"cell": {"a": 7.148, "b": 21.424, "c": 10.031}, "sites": [["Zn", "16b", 0.0017, 0.1696, 0], ["Be", "8a", 0, 0, 0.0005], ["Be", "8a", 0, 0, 0.4999], ["Be", "16b", 0.0009, 0.1656, 0.4991], ["S", "16b", 0.0018, 0.2576, 0.1332], ["S", "16b", 0.0161, 0.4212, 0.6233], ["S", "16b", 0.0162, 0.0825, 0.6174]], "relaxed_in": "r²SCAN", "starting_structure": "a calculated one from the Alexandria database"}, "values": {"host_band_gap_eV": 4.1, "stable_charges": [2, 1, 0, -2], "further_charges_may_be_stable": true, "transition_levels": [{"charges": "+2/+1", "above_valence_band_eV": 3.25, "below_conduction_band_eV": 0.85}, {"charges": "+1/0", "above_valence_band_eV": 3.36, "below_conduction_band_eV": 0.74}, {"charges": "0/-2", "above_valence_band_eV": 3.55, "below_conduction_band_eV": 0.55}]}, "ground_state": {"method": "r²SCAN", "program": "our DFT code", "energy_above_hull_meV_per_atom": 19, "magnetic_order": "none"}, "notes_on_the_results": {"notes": ["VASP then ran HSE06 on five of the defect's structures and on the perfect cell, with the atoms held. Those are the states that were stable in r²SCAN or might become so, and the hybrid hasn't tested any other charge. The valence-band top is the perfect cell's highest level, moved by r²SCAN's step from its k-point to the true top, and the gap of 4.1 eV is HSE06's by our DFT code.", "As the Fermi level rises through the gap, the defect's charge goes from +2 to +1, then 0, then −2. (+2/+1) lies 3.25 eV above the valence-band top and 0.85 eV below the conduction-band bottom. (+1/0) lies 3.36 eV above the valence-band top and 0.74 eV below the conduction-band bottom. (0/−2) lies 3.55 eV above the valence-band top and 0.55 eV below the conduction-band bottom. It takes more than one electron at once, but there the charge −1 lies 0.03 eV higher, so near that a negative U isn't shown.", "Counting from the valence-band top, the study from r²SCAN's energies, in the same gap, has (+2/+1) at 3.23 eV; (+1/0) at 3.44 eV; (0/−1) at 3.57 eV; (−1/−2) at 3.59 eV.", "At a charge of +2, it has 4 S at 2.08 to 2.14 Å. At a charge of +1, with one unpaired electron and 55% of the atoms' spin on one Be, it has 3 S at 2.04 to 2.10 Å, 1 Be at 2.27 Å and 2 Zn at 2.30 to 2.40 Å. At a charge of 0, it has 2 Zn at 2.05 to 2.49 Å, 3 S at 2.15 Å and 1 Be at 2.38 Å. At a charge of −2, it has 2 S at 2.05 to 2.10 Å, 3 Zn at 2.17 to 2.24 Å and 1 Be at 2.21 Å, and 2 Zn atoms have moved 1.0 to 1.2 Å off their sites.", "At a charge of −2 the defect has more electrons than its kind usually holds. The extra electrons may be trapped on the host's atoms beside it, and no run shows whether they would be lower if trapped far away.", "The charge +1 is stable by only 0.05 eV, which is within this method's error, so it may not be stable at all. HSE06 often makes so wide a gap too narrow, by a few tenths of an eV or, in the widest, by over 2 eV, so levels may lie further from one edge or both than is given, and one just inside the true gap may be missed."], "on_the_method": {"known_error": "This sort of defect wasn't checked systematically, but donors' levels deeper than 0.1 eV were 0.3 eV from measured ones on average, and anion vacancies' 0.5 eV."}}, "run_times": {"this_property": ["Our DFT code, r²SCAN single point (24 atoms, 32 k-points): 13 s on 4 vCPUs (Intel Xeon).", "Our DFT code, HSE06 single point with band energies (24 atoms, 15 k-points, bands at 1 k-point): 45 s on 16 vCPUs (AMD EPYC).", "Our DFT code, r²SCAN single point with band energies (24 atoms, 63 k-points, bands at 4 k-points): 18 s on 4 vCPUs (Intel Xeon).", "Our DFT code, r²SCAN DFPT Γ-point phonons, permittivity and Born charges with their ground state (24 atoms, 32 k-points, further k-points of its own for the field's response): 78 s on 16 vCPUs (AMD EPYC).", "pydefect, finite-size charge corrections, 23 runs: 2 to 4 s each on 4 vCPUs (AMD EPYC), summing to 69 s.", "Its runs, timed or not, include those on the perfect crystal, and the semilocal search for the defect's structures."]}}